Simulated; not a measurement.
{"material": "Cd(0001) on B-ended TiB₂(0001) (aluminium diboride structure)", "family": "metal films on borides", "design": {"metal": "Cd(0001)", "substrate": "TiB2(0001):B"}, "interface": "Cd(0001) on B-ended TiB₂(0001) (aluminium diboride structure)", "metal_structure": "hcp", "model": "A clean film on a clean face, at 0 K. It is strained to a common cell with at least six of its atoms to a layer, and never to a smaller one or a multiple of that, even where the two lattices match, so it usually meets the face at many different sites. The work of adhesion is the work to part them, or twice the metal's surface energy if that is less. The contact angle follows from it by the Young–Dupré equation.", "method": "r²SCAN+rVV10 with PAW at 450 eV, in the DFT code. The learned potential PET-MAD searched for the face's reconstruction and the film's placing, and DFT relaxed the lowest that it found, with the ceramic's lower half held and the film's outer layers rigid. There is no dipole correction. Each material's crystal and surface energy, and an insulator's band edges, were calculated once beforehand, and aren't among this design's timed runs.", "check_against_measurements": {"summary": "The work of adhesion was compared with published wetting, mostly read at second hand (Samsonov 1973, Passerone 2006 and 2007, and others). Nearly all is of liquid drops, whose works were divided by 0.78, the median ratio of the liquids' measured tensions to the calculated surface energies. On 18 pairs, changes were 1.21 J/m² off, against 1.36 for predicting none. All 18 were calculated to wet fully, though 13 were measured at over 90°, perhaps on oxidised faces. Each value is then twice the metal's surface energy, whatever the substrate. With one disputed pair, Cu on TiB₂, the method is no better than predicting no change. The height is unchecked. Those pairs are all on TiB₂, ZrB₂ and HfB₂, so the other borides are unchecked, as are films of Sb, Bi and compounds.", "properties": {"work of adhesion": {"bar": "missed, with an error in a change of 1.21 J/m² where at most 0.45 was allowed, and 55% of signs right where 80% were needed", "least_change_taken_as_resolved": "1.3 J/m²"}}}, "work_of_adhesion_J_per_m2": 0.92, "work_to_part_J_per_m2": 2.1, "work_to_part_before_sides_relax_J_per_m2": 2.19, "work_to_part_by_PET_MAD_J_per_m2": 1.17, "given_back_as_sides_relax_J_per_m2": {"film": 0.04, "ceramic": 0.04}, "contact_angle_degrees": 0, "metal_surface_energy_J_per_m2": 0.46, "ceramic_surface_energy_mean_of_both_faces_J_per_m2": 4.68, "first_layer_above_highest_ceramic_atom_angstrom": 2.32, "first_layer_to_nearest_ceramic_atom": {"Cd–Ti": {"least_angstrom": 3.59, "mean_angstrom": 4.04, "film_atoms": 7, "film_atoms_near_the_least": 1, "near_means_within_angstrom": 0.35}, "Cd–B": {"least_angstrom": 2.46, "mean_angstrom": 2.5, "film_atoms": 7, "film_atoms_near_the_least": 7, "near_means_within_angstrom": 0.35}}, "in_the_top_angstrom_of_a_cell_of_the_bare_face": "2 B", "area_angstrom2": 55.4, "film_principal_strains": [0.0181, 0.0181], "angle_as_laid_between_film_shortest_in_plane_bond_and_face_shortest_repeat_degrees": 21.8, "k_mesh": [4, 4, 1], "structure_relaxed_by_PET_MAD": {"cell_angstrom": [[-7.556, 2.618, 0.0], [1.511, -7.853, 0.0], [0.0, 0.0, 29.441]], "elements": ["Ti", "Ti", "Ti", "Ti", "Ti", "Ti", "Ti", "B", "B", "B", "B", "B", "B", "B", "B", "B", "B", "B", "B", "B", "B", "Ti", "Ti", "Ti", "Ti", "Ti", "Ti", "Ti", "B", "B", "B", "B", "B", "B", "B", "B", "B", "B", "B", "B", "B", "B", "Ti", "Ti", "Ti", "Ti", "Ti", "Ti", "Ti", "B", "B", "B", "B", "B", "B", "B", "B", "B", "B", "B", "B", "B", "B", "Cd", "Cd", "Cd", "Cd", "Cd", "Cd", "Cd", "Cd", "Cd", "Cd", "Cd", "Cd", "Cd", "Cd", "Cd", "Cd", "Cd", "Cd", "Cd", "Cd", "Cd", "Cd", "Cd", "Cd", "Cd", "Cd", "Cd", "Cd"], "positions_angstrom": [[-3.022, -5.235, 5.5], [-4.534, -2.617, 5.5], [-6.045, 0.0, 5.5], [0.0, -5.235, 5.5], [-1.511, -2.617, 5.5], [-3.022, 0.0, 5.5], [-6.045, -5.235, 5.5], [-3.022, -3.49, 7.03], [-4.534, -0.872, 7.03], [-6.045, 1.745, 7.03], [0.0, -3.49, 7.03], [-1.511, -0.872, 7.03], [-1.511, -6.108, 7.03], [-6.045, -3.49, 7.03], [-1.511, -4.363, 7.03], [-3.022, -1.745, 7.03], [-4.534, 0.873, 7.03], [-6.045, -1.745, 7.03], [0.0, -1.745, 7.03], [0.0, -6.98, 7.03], [-4.534, -4.363, 7.03], [-3.022, -5.235, 8.648], [-4.534, -2.618, 8.648], [-6.045, -0.0, 8.648], [-0.0, -5.235, 8.648], [-1.511, -2.618, 8.648], [-3.022, -0.0, 8.648], [0.0, 0.0, 8.648], [-3.021, -3.491, 10.26], [-4.533, -0.873, 10.258], [-6.044, 1.745, 10.26], [0.001, -3.491, 10.258], [-1.51, -0.873, 10.261], [-1.51, -6.109, 10.26], [-6.044, -3.491, 10.258], [-1.51, -4.363, 10.259], [-3.021, -1.745, 10.257], [-4.533, 0.873, 10.259], [-6.044, -1.745, 10.261], [0.001, -1.745, 10.257], [0.001, -6.98, 10.257], [-4.532, -4.363, 10.259], [-3.02, -5.235, 11.906], [-4.524, -2.614, 11.898], [-6.051, 0.004, 11.898], [0.002, -5.246, 11.899], [-1.501, -2.622, 11.898], [-3.029, -0.007, 11.898], [0.001, 0.008, 11.897], [-3.016, -3.478, 13.434], [-4.536, -0.874, 13.422], [-6.055, 1.743, 13.433], [0.005, -3.492, 13.423], [-1.508, -0.872, 13.446], [-1.5, -6.118, 13.434], [-6.04, -3.487, 13.421], [-1.496, -4.36, 13.435], [-3.016, -1.746, 13.421], [-4.534, 0.86, 13.435], [-6.041, -1.745, 13.44], [0.001, -1.741, 13.422], [0.003, -6.985, 13.422], [-4.54, -4.355, 13.434], [-5.846, -6.438, 15.798], [-6.274, -9.369, 15.786], [-8.193, -4.532, 15.786], [-8.673, -7.52, 15.784], [-9.083, -10.53, 15.494], [-11.004, -5.69, 15.798], [-3.932, -11.289, 15.797], [-6.479, -4.795, 18.429], [-6.944, -7.78, 18.425], [-7.369, -10.759, 18.374], [-9.294, -5.885, 18.425], [-9.73, -8.908, 18.373], [-11.663, -4.029, 18.382], [-4.553, -9.646, 18.463], [-5.848, -6.404, 21.156], [-6.28, -9.396, 21.156], [-8.223, -4.534, 21.156], [-8.654, -7.526, 21.156], [-9.086, -10.518, 21.156], [-11.029, -5.656, 21.156], [-3.905, -11.265, 21.156], [-6.496, -4.784, 23.941], [-6.927, -7.775, 23.941], [-7.359, -10.767, 23.941], [-9.302, -5.906, 23.941], [-9.734, -8.897, 23.941], [-11.677, -4.036, 23.941], [-4.552, -9.645, 23.941]]}, "structure_relaxed_by_DFT": {"cell_angstrom": [[-7.556, 2.618, 0.0], [1.511, -7.853, 0.0], [0.0, 0.0, 29.441]], "elements": ["Ti", "Ti", "Ti", "Ti", "Ti", "Ti", "Ti", "B", "B", "B", "B", "B", "B", "B", "B", "B", "B", "B", "B", "B", "B", "Ti", "Ti", "Ti", "Ti", "Ti", "Ti", "Ti", "B", "B", "B", "B", "B", "B", "B", "B", "B", "B", "B", "B", "B", "B", "Ti", "Ti", "Ti", "Ti", "Ti", "Ti", "Ti", "B", "B", "B", "B", "B", "B", "B", "B", "B", "B", "B", "B", "B", "B", "Cd", "Cd", "Cd", "Cd", "Cd", "Cd", "Cd", "Cd", "Cd", "Cd", "Cd", "Cd", "Cd", "Cd", "Cd", "Cd", "Cd", "Cd", "Cd", "Cd", "Cd", "Cd", "Cd", "Cd", "Cd", "Cd", "Cd", "Cd"], "positions_angstrom": [[-3.022, -5.235, 5.5], [-4.534, -2.617, 5.5], [-6.045, 0.0, 5.5], [0.0, -5.235, 5.5], [-1.511, -2.617, 5.5], [-3.022, 0.0, 5.5], [-6.045, -5.235, 5.5], [-3.022, -3.49, 7.03], [-4.534, -0.872, 7.03], [-6.045, 1.745, 7.03], [0.0, -3.49, 7.03], [-1.511, -0.872, 7.03], [-1.511, -6.108, 7.03], [-6.045, -3.49, 7.03], [-1.511, -4.363, 7.03], [-3.022, -1.745, 7.03], [-4.534, 0.873, 7.03], [-6.045, -1.745, 7.03], [0.0, -1.745, 7.03], [0.0, -6.98, 7.03], [-4.534, -4.363, 7.03], [-3.022, -5.235, 8.648], [-4.534, -2.618, 8.648], [-6.045, 0.0, 8.648], [0.0, -5.235, 8.648], [-1.511, -2.618, 8.648], [-3.022, 0.0, 8.648], [0.0, 0.0, 8.648], [-3.022, -3.49, 10.263], [-4.534, -0.872, 10.26], [-6.045, 1.746, 10.263], [-0.0, -3.491, 10.26], [-1.511, -0.873, 10.264], [-1.512, -6.108, 10.263], [-6.045, -3.49, 10.26], [-1.511, -4.364, 10.263], [-3.022, -1.746, 10.261], [-4.534, 0.872, 10.262], [-6.045, -1.746, 10.265], [0.001, -1.745, 10.26], [-0.0, -6.98, 10.26], [-4.533, -4.362, 10.262], [-3.023, -5.235, 11.89], [-4.526, -2.615, 11.885], [-6.052, 0.004, 11.885], [-0.0, -5.244, 11.886], [-1.503, -2.623, 11.883], [-3.03, -0.006, 11.883], [-0.002, 0.008, 11.882], [-3.016, -3.477, 13.443], [-4.537, -0.873, 13.426], [-6.061, 1.742, 13.44], [0.002, -3.494, 13.429], [-1.511, -0.873, 13.449], [-1.502, -6.12, 13.44], [-6.043, -3.488, 13.428], [-1.496, -4.36, 13.442], [-3.017, -1.748, 13.428], [-4.537, 0.857, 13.441], [-6.044, -1.746, 13.45], [-0.002, -1.74, 13.427], [-0.003, -6.986, 13.426], [-4.546, -4.354, 13.442], [-5.842, -6.44, 15.826], [-6.278, -9.315, 15.822], [-8.163, -4.501, 15.815], [-8.681, -7.48, 15.82], [-9.077, -10.505, 15.483], [-10.972, -5.671, 15.815], [-3.945, -11.285, 15.82], [-6.477, -4.812, 18.416], [-6.962, -7.778, 18.425], [-7.368, -10.75, 18.363], [-9.299, -5.874, 18.417], [-9.745, -8.91, 18.364], [-11.663, -4.046, 18.363], [-4.563, -9.65, 18.444], [-5.846, -6.405, 21.054], [-6.278, -9.397, 21.054], [-8.221, -4.536, 21.054], [-8.653, -7.527, 21.054], [-9.084, -10.519, 21.054], [-11.028, -5.657, 21.054], [-3.903, -11.266, 21.054], [-6.494, -4.785, 23.839], [-6.926, -7.776, 23.839], [-7.357, -10.768, 23.839], [-9.3, -5.907, 23.839], [-9.732, -8.898, 23.839], [-11.675, -4.037, 23.839], [-4.551, -9.646, 23.839]]}, "work_of_adhesion_is_capped": "The calculated work to part is larger than the metal's own work of cohesion, so the work of adhesion is the latter. The work to part is the interface's, and a margin of under about 0.1 J/m² doesn't settle which would break first.", "run_times": ["search of a film's placings with PET-MAD (91 atoms): 31 s on 16 vCPUs (AMD EPYC).", "r²SCAN+rVV10 relaxation of a slab, 5 runs (28 to 91 atoms): 28 to 167 s each on 16 vCPUs (AMD EPYC, Intel Xeon)."]}